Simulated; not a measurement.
{"formula": "Ba2Sm2Fe4O11", "space_group": "Cmmm", "property": "infrared spectrum", "method": {"name": "r²SCAN+U (U = 2.5 eV on Fe), from the harmonic vibrations at Γ and the Born charges, with those charges from Berry phases, and with the electronic permittivity in HSE06", "program": "our DFT code", "known_error": "In our tests of r²SCAN on 200 measured infrared and Raman lines of 41 crystals, half of the frequencies were within 1.6% and nine in ten within 7%, soft ones worst, but no intensity was compared with a measurement; none of those tests used our PAW files with 4f in the core or was on a magnet."}, "notes": ["In our tests HSE06's electronic permittivity was 5% below the measured one in MnO, and 7 to 25% below PBEsol+U's in four oxides.", "By symmetry, the optical modes are 8Ag + 8B1g + 2B2g + 6B3g, seen in Raman spectra alone; 8B1u + 10B2u + 10B3u, seen in infrared spectra alone; and 2Au, seen in neither.", "Only a few kinds of bond are examined in naming a mode's motion, so it may also stretch others.", "The lines are at their harmonic, transverse frequencies. Stability away from Γ wasn't calculated. Intensities are areas, averaged over directions and for a mole of the formula as it's written. A relative one has the largest as 100, and is null where symmetry forbids the line. Brackets give the direction of the field that is absorbed. Only the main shares of the kinetic energy are given.", "The remaining notes are on the crystal's structure and ground state.", "A measured crystal that otherwise matches it is reported with a distortion to a lower symmetry, which the calculated one lacks.", "Sm is calculated as trivalent, with its 4f electrons held in the core, so their moment and levels are left out. Its PAW file is pslibrary's, regenerated with an added f projector that was set by agreement with VASP.", "Sm's empty 4f level may really lie below the conduction band, and narrow the gap.", "In our tests on oxides, the gap in r²SCAN with a U missed measured ones by 0.5 eV on average, and was about as often too wide as too narrow.", "r²SCAN+U can choose the wrong magnetic order, or give one to a crystal that really has none."], "structure": {"cell": {"a": 7.964, "b": 15.509, "c": 3.887}, "sites": [["Ba", "4e", 0.25, 0.25, 0], ["Sm", "4g", 0.2711, 0, 0], ["Fe", "4j", 0, 0.1235, 0.5], ["Fe", "4j", 0, 0.3765, 0.5], ["O", "2c", 0.5, 0, 0.5], ["O", "4i", 0, 0.0905, 0], ["O", "4i", 0, 0.3831, 0], ["O", "4j", 0, 0.2469, 0.5], ["O", "8q", 0.2413, 0.1037, 0.5]], "relaxed_in": "r²SCAN+U (U = 2.5 eV on Fe)", "starting_structure": "a measured one from the Crystallography Open Database"}, "values": {"infrared_active_lines": 28, "strongest_line_cm-1": 302, "its_intensity_km_per_mol": 2572, "total_intensity_km_per_mol": 18676, "highest_polar_longitudinal_frequency_cm-1": 762, "lines": [{"frequency_cm-1": 75, "symmetry": "B3u (∥ a)", "relative_intensity": 2, "raman_active": false, "kinetic_energy": "Ba 80%"}, {"frequency_cm-1": 81, "symmetry": "B1u (∥ c)", "relative_intensity": 4, "raman_active": false, "kinetic_energy": "Sm 57%, Ba 35%"}, {"frequency_cm-1": 84, "symmetry": "B1g", "relative_intensity": null, "raman_active": true, "kinetic_energy": "Sm 83%"}, {"frequency_cm-1": 87, "symmetry": "B2g", "relative_intensity": null, "raman_active": true, "kinetic_energy": "Sm 100%"}, {"frequency_cm-1": 90, "symmetry": "B3u (∥ a)", "relative_intensity": 1, "raman_active": false, "kinetic_energy": "Ba 50%, Sm 44%"}, {"frequency_cm-1": 96, "symmetry": "Au", "relative_intensity": null, "raman_active": false, "kinetic_energy": "Ba 100%"}, {"frequency_cm-1": 108, "symmetry": "B2u (∥ b)", "relative_intensity": 21, "raman_active": false, "kinetic_energy": "Ba 61%, O 28%"}, {"frequency_cm-1": 123, "symmetry": "Ag", "relative_intensity": null, "raman_active": true, "kinetic_energy": "Sm 91%"}, {"frequency_cm-1": 129, "symmetry": "B2u (∥ b)", "relative_intensity": 9, "raman_active": false, "kinetic_energy": "Ba 85%"}, {"frequency_cm-1": 130, "symmetry": "B1g", "relative_intensity": null, "raman_active": true, "kinetic_energy": "O 75%, Fe 20%"}, {"frequency_cm-1": 134, "symmetry": "B1u (∥ c)", "relative_intensity": 43, "raman_active": false, "kinetic_energy": "O 41%, Ba 34%, Fe 20%"}, {"frequency_cm-1": 138, "symmetry": "B3u (∥ a)", "relative_intensity": 56, "raman_active": false, "kinetic_energy": "O 41%, Ba 33%, Fe 18%"}, {"frequency_cm-1": 150, "symmetry": "B3g", "relative_intensity": null, "raman_active": true, "kinetic_energy": "Fe 70%, O 30%"}, {"frequency_cm-1": 160, "symmetry": "B2u (∥ b)", "relative_intensity": 0, "raman_active": false, "kinetic_energy": "O 74%"}, {"frequency_cm-1": 169, "symmetry": "B1u (∥ c)", "relative_intensity": 0, "raman_active": false, "kinetic_energy": "Fe 56%, O 38%"}, {"frequency_cm-1": 172, "symmetry": "B3u (∥ a)", "relative_intensity": 3, "raman_active": false, "kinetic_energy": "O 97%"}, {"frequency_cm-1": 182, "symmetry": "B1g", "relative_intensity": null, "raman_active": true, "kinetic_energy": "Fe 64%, O 33%"}, {"frequency_cm-1": 183, "symmetry": "B2u (∥ b)", "relative_intensity": 15, "raman_active": false, "kinetic_energy": "Sm 62%, O 17%"}, {"frequency_cm-1": 195, "symmetry": "B3g", "relative_intensity": null, "raman_active": true, "kinetic_energy": "Fe 79%, O 21%"}, {"frequency_cm-1": 204, "symmetry": "Ag", "relative_intensity": null, "raman_active": true, "kinetic_energy": "Fe 62%, O 34%"}, {"frequency_cm-1": 216, "symmetry": "B3u (∥ a)", "relative_intensity": 68, "raman_active": false, "kinetic_energy": "Fe 67%, O 26%", "motion": "stretches Fe–O"}, {"frequency_cm-1": 216, "symmetry": "B1g", "relative_intensity": null, "raman_active": true, "kinetic_energy": "O 55%, Fe 41%"}, {"frequency_cm-1": 229, "symmetry": "B1u (∥ c)", "relative_intensity": 14, "raman_active": false, "kinetic_energy": "O 64%, Fe 34%"}, {"frequency_cm-1": 238, "symmetry": "B2u (∥ b)", "relative_intensity": 0, "raman_active": false, "kinetic_energy": "O 70%, Fe 27%"}, {"frequency_cm-1": 270, "symmetry": "B3u (∥ a)", "relative_intensity": 11, "raman_active": false, "kinetic_energy": "O 81%, Fe 18%"}, {"frequency_cm-1": 275, "symmetry": "B1u (∥ c)", "relative_intensity": 69, "raman_active": false, "kinetic_energy": "O 59%, Fe 40%"}, {"frequency_cm-1": 277, "symmetry": "B1g", "relative_intensity": null, "raman_active": true, "kinetic_energy": "O 83%, Fe 15%"}, {"frequency_cm-1": 280, "symmetry": "Ag", "relative_intensity": null, "raman_active": true, "kinetic_energy": "Fe 58%, O 41%"}, {"frequency_cm-1": 287, "symmetry": "B3g", "relative_intensity": null, "raman_active": true, "kinetic_energy": "O 69%, Fe 31%"}, {"frequency_cm-1": 291, "symmetry": "B1u (∥ c)", "relative_intensity": 60, "raman_active": false, "kinetic_energy": "O 85%, Fe 15%"}, {"frequency_cm-1": 295, "symmetry": "B3u (∥ a)", "relative_intensity": 44, "raman_active": false, "kinetic_energy": "O 79%, Fe 21%"}, {"frequency_cm-1": 302, "symmetry": "B2u (∥ b)", "relative_intensity": 100, "raman_active": false, "kinetic_energy": "O 58%, Fe 41%"}, {"frequency_cm-1": 302, "symmetry": "Ag", "relative_intensity": null, "raman_active": true, "kinetic_energy": "O 95%"}, {"frequency_cm-1": 305, "symmetry": "B2g", "relative_intensity": null, "raman_active": true, "kinetic_energy": "O 100%"}, {"frequency_cm-1": 314, "symmetry": "B3g", "relative_intensity": null, "raman_active": true, "kinetic_energy": "O 92%"}, {"frequency_cm-1": 325, "symmetry": "B2u (∥ b)", "relative_intensity": 0, "raman_active": false, "kinetic_energy": "Fe 52%, O 43%"}, {"frequency_cm-1": 332, "symmetry": "Au", "relative_intensity": null, "raman_active": false, "kinetic_energy": "O 100%"}, {"frequency_cm-1": 343, "symmetry": "B1g", "relative_intensity": null, "raman_active": true, "kinetic_energy": "O 78%, Fe 20%"}, {"frequency_cm-1": 356, "symmetry": "Ag", "relative_intensity": null, "raman_active": true, "kinetic_energy": "O 63%, Fe 33%"}, {"frequency_cm-1": 363, "symmetry": "B3u (∥ a)", "relative_intensity": 17, "raman_active": false, "kinetic_energy": "O 72%, Fe 27%"}, {"frequency_cm-1": 437, "symmetry": "B3u (∥ a)", "relative_intensity": 5, "raman_active": false, "kinetic_energy": "O 91%"}, {"frequency_cm-1": 439, "symmetry": "B1g", "relative_intensity": null, "raman_active": true, "kinetic_energy": "O 81%, Fe 17%"}, {"frequency_cm-1": 446, "symmetry": "Ag", "relative_intensity": null, "raman_active": true, "kinetic_energy": "O 79%, Fe 21%", "motion": "stretches Fe–O"}, {"frequency_cm-1": 484, "symmetry": "B3g", "relative_intensity": null, "raman_active": true, "kinetic_energy": "O 96%", "motion": "stretches Fe–O"}, {"frequency_cm-1": 494, "symmetry": "B1u (∥ c)", "relative_intensity": 20, "raman_active": false, "kinetic_energy": "O 96%", "motion": "stretches Fe–O"}, {"frequency_cm-1": 538, "symmetry": "Ag", "relative_intensity": null, "raman_active": true, "kinetic_energy": "O 89%", "motion": "stretches Fe–O"}, {"frequency_cm-1": 539, "symmetry": "B2u (∥ b)", "relative_intensity": 38, "raman_active": false, "kinetic_energy": "O 96%", "motion": "stretches Fe–O"}, {"frequency_cm-1": 555, "symmetry": "B1g", "relative_intensity": null, "raman_active": true, "kinetic_energy": "O 90%", "motion": "stretches Fe–O"}, {"frequency_cm-1": 589, "symmetry": "B3u (∥ a)", "relative_intensity": 47, "raman_active": false, "kinetic_energy": "O 91%", "motion": "stretches Fe–O"}, {"frequency_cm-1": 620, "symmetry": "B3g", "relative_intensity": null, "raman_active": true, "kinetic_energy": "O 92%", "motion": "stretches Fe–O"}, {"frequency_cm-1": 623, "symmetry": "B2u (∥ b)", "relative_intensity": 17, "raman_active": false, "kinetic_energy": "O 95%", "motion": "stretches Fe–O"}, {"frequency_cm-1": 630, "symmetry": "B1u (∥ c)", "relative_intensity": 50, "raman_active": false, "kinetic_energy": "O 93%", "motion": "stretches Fe–O"}, {"frequency_cm-1": 655, "symmetry": "Ag", "relative_intensity": null, "raman_active": true, "kinetic_energy": "O 97%", "motion": "stretches Fe–O"}, {"frequency_cm-1": 742, "symmetry": "B2u (∥ b)", "relative_intensity": 13, "raman_active": false, "kinetic_energy": "O 96%", "motion": "stretches Fe–O"}]}, "ground_state": {"method": "r²SCAN+U", "program": "our DFT code", "energy_above_hull_meV_per_atom": 19, "magnetic_order_without_4f_moments": "antiferromagnetic"}, "notes_on_the_results": {"notes": ["The Born charges, as means over directions and each element's atoms, are 2.79 for Ba, 4.11 for Sm, 3.74 for Fe and −2.61 for O. A line's dipole needn't follow from the mean Born charges, since their principal values run from 2.34 to 4.21 for Fe and from −3.71 to −1.87 for O.", "The remaining notes are on the crystal's structure and ground state.", "The crystal's relaxation began in space group Pmna with 38 atoms in the primitive cell, and ended within 0.03 Å of the higher symmetry of space group Cmmm."]}, "run_times": {"this_property": ["Our DFT code, r²SCAN+U finite-difference Γ-point phonons with their ground state (38 atoms, 32 k-points, spin-polarised): 74 min on 16 vCPUs (Intel Xeon).", "Our DFT code, r²SCAN+U single point with Berry-phase polarisation, 27 runs (38 atoms, 4×4×4 k-mesh, spin-polarised): 22 s to 2.6 min each on 16 vCPUs, summing to 38 min.", "Our DFT code, HSE06 single point (38 atoms, 16 k-points, spin-polarised): 13 min on 16 vCPUs (Intel Xeon).", "Our DFT code, HSE06 DFPT permittivity and Born charges with their ground state (38 atoms, 16 k-points, spin-polarised): 47 min on 32 vCPUs (Intel Xeon).", "Together these used 58 vCPU-hours."]}}